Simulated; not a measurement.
{"property": "migration barrier of a dopant or an impurity", "host": "HfSiO4", "host_structure": "zircon-type", "guest": "C", "defect": "interstitial C", "charge": 4, "unpaired_electrons": 0, "choice_of_charge": "A rough first look in r²SCAN tried the charges +4, +2, 0 and −2. This one was taken as the lowest of those over part of the gap. It needn't be the stable one at a given Fermi level.", "definition": "The highest point of the lowest path that was found on which the guest can travel without end in at least one direction, counted from the defect's lowest form (a form is a relaxed local minimum), at a fixed charge and spin. As for diffusion in equilibrium, the path needn't pass through that form, though a guest that starts there has to get out of it first. The guest may take a host atom's site while that atom stays beside it (within 3.3 Å for the lowest form, unless the path has a lower one, and about 4.7 Å on the way, or 0.3 Å more in the larger cell). It leaves out the energy to form the defect, and any trapping at others.", "method": "Plane-wave PAW DFT in our DFT code, on the host's r²SCAN lattice, with the supercell fixed and all atoms free. Forms were relaxed from many starts and joined by climbing-image elastic bands, in r²SCAN at 420 eV, in 96 sites with one mean-value k-point. The search then went on from its low forms and hops in 324 sites with the Γ point. In all it took 170 relaxations and 132 bands in r²SCAN. r²SCAN's barrier is from single points on the deciding structures, at 520 eV with one mean-value k-point. HSE06's adds to each of those the change from r²SCAN to HSE06 in the 96-site cell, where both relaxed the forms and the bands. HSE06 had no search of its own. The barrier has no spin polarisation. Single points at 420 eV, with the searches' k-points, then tested the lowest form and the highest saddle against r²SCAN's triplet and, if that lay under 2.5 eV above, against a start with opposite spins. Warnings about magnetism can come from those. A charged cell has a uniform background, and no correction, which would nearly cancel in a barrier. There is no zero-point, thermal, spin–orbit or added dispersion term.", "known_errors": "Against measured barriers of interstitials, r²SCAN missed 13 in covalent semiconductors, mostly silicon, by 0.11 eV on average (at worst 0.75 too low); 5 of H, Li and He in TiO₂, SnO₂ and In₂O₃ by 0.42 eV on average (at worst 1.15 too low); and 10 loosely measured ones, most in nitrides, by 0.43 eV on average (at worst 1.15 too low). HSE06 did about as well. None was of a halogen or in HfO₂, ZrO₂ or Al₂O₃, and a measured barrier can include trapping or be along a harder direction. The search can miss a lower form or path. A second one, with other random starts and twice the effort, moved 3 of 97 barriers by over 0.1 eV. VASP, on the same structures, came within 0.02 eV of 18 r²SCAN barriers of closed-shell defects in hosts with a gap, on average, and 0.11 at worst.", "migration_barrier_eV": {"r2SCAN": 2.1, "HSE06": 2.06}, "r2SCAN_barrier_is_for_travel": "along [0 0 1]", "directions": {"about": "These are r²SCAN's as relaxed, and those by extent count from form A. Directions and planes are in the conventional cell, and stand for their equivalents, which together may span more dimensions than one path does. All but the lowest had a lighter search, and so are upper bounds.", "r2SCAN_barriers_by_extent_of_travel_eV": {"along [0 0 1]": 2.11, "in all three dimensions": 2.79}}, "path": {"about": "Structures and energies here are r²SCAN's as relaxed, before the final single points, and energies count from form A. A letter stands for all of a form's copies by symmetry, and a hop may be taken either way. Up to five of the lowest forms are listed, with those on the path. Other atoms than those named may lie well off their sites.", "forms": {"A": {"r2SCAN_energy_eV": 0.0, "is": "C between the sites, with a displaced Si atom 3.4 Å from it. Nearest to the guest are 3 O at 1.24 to 1.41 Å."}, "B": {"r2SCAN_energy_eV": 0.41, "is": "C between the sites, with a displaced Si atom 3.1 Å from it. Nearest to the guest are 3 O at 1.24 to 1.39 Å."}, "C": {"r2SCAN_energy_eV": 0.58, "is": "C 0.5 Å from a site of Si, with a displaced Si atom 2.6 Å from it. Nearest to the guest are 3 O at 1.26 to 1.36 Å."}, "D": {"r2SCAN_energy_eV": 0.65, "is": "C 0.6 Å from a site of Si, with a displaced Si atom 3.1 Å from it. Nearest to the guest are 3 O at 1.28 to 1.30 Å."}, "E": {"r2SCAN_energy_eV": 0.68, "is": "C 0.6 Å from a site of Si, with a displaced Si atom 2.5 Å from it. Nearest to the guest are 2 O at 1.23 to 1.24 Å and 1 O at 1.45 Å."}, "F": {"r2SCAN_energy_eV": 0.72, "is": "C between the sites, with a displaced Si atom 2.9 Å from it. Nearest to the guest are 2 O at 1.16 Å."}, "G": {"r2SCAN_energy_eV": 1.52, "is": "C between the sites. Nearest to the guest are 3 O at 1.23 to 1.33 Å."}, "H": {"r2SCAN_energy_eV": 1.56, "is": "C between the sites. Nearest to the guest are 3 O at 1.25 to 1.35 Å."}}, "hops": [{"hop": 1, "between": ["B", "A"], "largest_moves": "O by 1.0 Å, O by 0.9 Å and C by 0.7 Å", "r2SCAN_energies_along_it_eV": [0.41, 1.08, 0.75, 0.69, 0.0]}, {"hop": 2, "between": ["F", "A"], "largest_moves": "C by 0.7 Å and O by 0.6 Å", "r2SCAN_energies_along_it_eV": [0.72, 0.74, 0.61, 0.16, 0.0]}, {"hop": 3, "between": ["G", "A"], "largest_moves": "Si by 1.3 Å", "r2SCAN_energies_along_it_eV": [1.52, 1.56, 1.06, 0.66, 0.0]}, {"hop": 4, "between": ["G", "H"], "largest_moves": "Si by 0.7 Å and O by 0.7 Å", "r2SCAN_energies_along_it_eV": [1.52, 1.73, 2.01, 1.71, 1.56]}, {"hop": 5, "between": ["H", "H"], "largest_moves": "C by 1.0 Å", "r2SCAN_energies_along_it_eV": [1.56, 2.11, 2.07, 1.81, 1.56], "is_the_highest": true}], "a_sequence_of_hops_that_repeats": [1, 2, 2, 3, 4, 5, 4, 3, 1], "at_the_highest_saddle": "Nearest to the guest are 3 O at 1.29 to 1.40 Å and 1 O at 1.78 Å."}, "r2SCAN_as_relaxed_by_sites_in_the_supercell_eV": {"96": 2.17, "324": 2.11, "96, for the larger cell's form and saddle": 2.17}, "structures": {"about": "The cells are the host's r²SCAN ones. The atoms are those within 4.5 Å of the guest, in Å from it, as r²SCAN relaxed them. The saddle needn't lie beside the lowest form.", "space_group": "I4_1/amd (141)", "conventional_cell_ang": [[6.582, 0.0, 0.0], [0.0, 6.582, 0.0], [0.0, 0.0, 5.971]], "supercell_ang": [[-9.872, 9.872, 8.957], [9.872, -9.872, 8.957], [9.872, 9.872, -8.957]], "lowest_form": ["C 0.00 0.00 0.00", "O -0.94 0.34 0.74", "O -0.05 -0.65 -1.07", "O 1.33 0.26 0.40", "O -0.14 2.43 -0.60", "Si 1.85 -1.06 1.42", "O 0.65 -1.12 2.47", "O -1.56 -2.17 1.01", "Hf 2.04 -0.97 -1.77", "O 1.94 -2.11 0.21", "O 1.94 1.16 -1.99", "O 0.69 2.49 1.75", "O -2.66 -1.08 -1.30", "Hf -1.38 2.50 1.35", "Hf 1.93 2.54 -0.15", "Si -1.39 2.40 -1.65", "O -1.40 1.14 -2.68", "Hf -1.39 -0.96 2.94", "Si -2.65 -2.17 -0.15", "O -2.57 2.37 -0.54", "Hf -1.43 -0.87 -3.20", "O -1.35 1.15 3.18", "O 0.69 -0.89 -3.52", "O 3.10 -0.83 2.36", "O 1.89 -3.00 -2.08", "O -1.20 -2.90 -2.70", "Si 1.90 2.38 2.83", "O -3.39 -0.72 2.41", "O 3.97 -0.84 -1.19", "O 3.09 2.32 1.72", "O -0.18 -4.20 -0.50", "Si 1.92 2.36 -3.11", "O 1.86 1.15 3.88"], "highest_saddle": ["C 0.00 0.00 0.00", "O -1.11 0.53 0.39", "O 1.17 0.52 -0.18", "O -0.21 -0.90 -1.06", "O 0.29 -0.94 1.48", "Si -1.76 -1.61 -1.05", "Si 1.78 -1.59 1.38", "O -0.36 2.63 -1.04", "O -1.87 -2.15 0.42", "O 1.95 -2.14 -0.11", "Hf 1.82 -0.83 -2.09", "O 0.48 2.62 1.33", "Hf -1.66 -0.84 2.39", "Hf 1.70 2.61 -0.60", "Hf -1.59 2.61 0.90", "O 1.71 1.25 -2.48", "O -2.77 -0.59 -1.72", "O -1.58 1.25 2.76", "O 2.87 -0.61 2.01", "Si -1.59 2.54 -2.10", "O -1.53 1.31 -3.17", "O -1.53 -2.55 -2.45", "O -2.79 2.48 -1.01", "Si 1.70 2.53 2.39", "O 0.43 -0.80 -3.88", "O 2.90 2.46 1.30", "O 1.64 1.31 3.47", "O 1.65 -2.88 -2.48", "Hf -1.70 -0.63 -3.74", "O 1.70 -2.58 2.79", "O 3.77 -0.73 -1.63", "O -3.64 -0.73 1.92", "O -0.32 -0.81 4.20", "O -1.55 -2.89 2.79", "O -0.36 -4.23 -0.95", "O 0.48 -4.23 1.27", "Hf 1.80 -0.64 4.02"]}, "warnings_in_any_run_including_those_set_aside": {"cutoff_below_recommended": "The cutoff of 420 eV is below the recommended 500 eV.", "lost_moment": "An atom or the cell lost its initial magnetic moment.", "changed_spin": "The magnetic moment of an atom or the cell changed by 0.1 Bohr magnetons between two SCF runs.", "changed_orbitals": "An atom's p, d or f electrons moved to other orbitals or atoms between two SCF runs.", "neb_end_point": "The first end point is at least 1.420 eV higher than another geometry on the same side of the energy maximum, so the barrier from this end point is underestimated."}, "run_times": ["a first look at one charge, with several r²SCAN relaxations side by side, in our DFT code (97 atoms): 555 s on 16 vCPUs (AMD EPYC).", "a stretch of the search, which is many r²SCAN relaxations and elastic bands, in our DFT code, 5 runs (97 to 325 atoms): 513 to 6,366 s each on 16 vCPUs (AMD EPYC).", "r²SCAN single point, in our DFT code, 2 runs (97 atoms): 21 to 22 s each on 16 vCPUs (AMD EPYC).", "r²SCAN single point, at the higher cutoff and on the finer mesh, in our DFT code, 3 runs (325 atoms): 138 to 173 s each on 16 vCPUs (AMD EPYC).", "relaxations in r²SCAN and then in HSE06, in our DFT code (97 atoms): 118 s on 16 vCPUs (AMD EPYC).", "elastic bands in r²SCAN and then in HSE06, with their ends' relaxations, in our DFT code, 2 runs (97 atoms): 315 to 436 s each on 16 vCPUs (AMD EPYC).", "HSE06 single point, in our DFT code (97 atoms): 71 s on 16 vCPUs (AMD EPYC).", "r²SCAN single points that test a closed shell against spin-polarised states, in our DFT code, 3 runs (97 to 325 atoms): 60 to 306 s each on 16 vCPUs (AMD EPYC)."]}